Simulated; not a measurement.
{"formula": "GdZrF7", "space_group": "P2_1", "property": "relaxed structure and formation energy", "method": {"name": "r²SCAN", "program": "dft", "known_error": "On oxides and halides in our tests, it missed measured formation enthalpies by 0.07 eV per atom and volumes by 1% on average. Its competing phases and elements may have used any of our builds. Put on one zero, their energies agreed within 0.13 meV per atom in nine of ten, but about one magnetic run in fifty ended in another state."}, "notes": ["The hull is built from a list of measured and predicted phases of these elements, in the same method. Most of those were relaxed by a learned potential and then loosely by DFT, which in a few left the potential's cell as it was.", "In our tests the cohesive energies of 22 transition metals missed by 0.4 eV per atom on average, and a compound carries its elements' errors in proportion.", "A label such as F1 counts that element's sites, in the structure's order.", "The formation energy is relative to ferromagnetic hcp Gd, ω-Zr (lower in r²SCAN than its usual form) and F₂ molecules.", "The relaxed crystal is itself among the listed phases, one from the Materials Project.", "The gap of a halide in r²SCAN is typically 25 to 35% too narrow, by our tests.", "r²SCAN can choose the wrong magnetic order, or give one to a crystal that really has none."], "caution": "Some of these results are doubtful; see the notes after them.", "values": {"formation_energy_eV_per_atom": -4.185, "energy_above_hull_meV_per_atom": 23, "cohesive_energy_eV_per_atom": 5.95, "band_gap_eV": 6.49, "gap_is_direct": true, "least_direct_gap_eV": 6.49, "density_g_per_cm3": 4.4, "volume_Å3_per_atom": 15.98, "magnetic_order": "antiferromagnetic", "kind_of_order_is_decided_in_this_method": false, "net_moment_μB_per_formula_unit": 0.0, "dimensions_of_bonding": 3, "is_polar": true, "nearest_neighbours_Å": {"Zr–F": 2.01, "Gd–F": 2.21}, "neighbours": {"Gd": "8 F at 2.21 to 2.40 Å [GdF₈ triangular dodecahedron]", "Zr": "6 F (3 at 2.01, 2 at 2.02 and 1 at 2.03 Å) [ZrF₆ octahedron, angles 86 to 95°]", "F1, F3, F4, F5, F6 and F7": "1 Zr at 2.01 to 2.03 Å and 1 Gd at 2.29 to 2.40 Å", "F2": "2 Gd at 2.21 and 2.24 Å (157° apart)"}, "lowest_mixture_of_other_formulas": [{"formula": "ZrF4", "space_group": "P2_1/c", "share_of_atoms": 0.556, "formation_energy_eV_per_atom": -4.045, "structure_is_from": "the Materials Project"}, {"formula": "GdF3", "space_group": "Pnma", "share_of_atoms": 0.444, "formation_energy_eV_per_atom": -4.412, "structure_is_by_analogy": true}], "energy_above_that_mixture_meV_per_atom": 23}, "structure": {"cell": {"a": 6.127, "b": 5.801, "c": 8.302, "beta": 102.86}, "sites": [["Gd", "2a", 0.1539, 0, 0.1871], ["Zr", "2a", 0.314, 0.9913, 0.7251], ["F", "2a", 0.068, 0.2259, 0.7101], ["F", "2a", 0.0479, 0.3044, 0.0223], ["F", "2a", 0.1008, 0.722, 0.709], ["F", "2a", 0.2647, 0.9982, 0.4779], ["F", "2a", 0.3594, 0.9871, 0.9725], ["F", "2a", 0.4456, 0.2516, 0.2666], ["F", "2a", 0.4375, 0.7272, 0.2545]], "relaxed_in": "r²SCAN", "before_relaxation": {"source": "a calculated one from the Materials Project", "space_group": "P2_1", "cell": {"a": 6.107, "b": 5.751, "c": 8.285, "beta": 102.25}, "sites": [["Gd", "2a", 0.1564, 0, 0.1868], ["Zr", "2a", 0.311, 0.9907, 0.7246], ["F", "2a", 0.046, 0.2042, 0.7118], ["F", "2a", 0.0476, 0.3105, 0.0253], ["F", "2a", 0.121, 0.7004, 0.7159], ["F", "2a", 0.2557, 0.9999, 0.4773], ["F", "2a", 0.3634, 0.9918, 0.9734], ["F", "2a", 0.4309, 0.271, 0.2712], ["F", "2a", 0.4592, 0.7482, 0.2601]]}}, "notes_on_the_results": {"notes": ["DFT reaches this structure both by itself and after a learned potential has taken the relaxation's first steps. No distortion of lower symmetry was looked for, except any that an order of spins or orbitals brings, so the crystal may be unstable against one.", "The lowest orders that were compared lie within 1 meV per magnetic atom of each other, so in this method the crystal would order only below about 10 K, if at all, unless other pairs of spins couple more strongly.", "Through its 8 F, Gd shares corners with 2 Gd and 6 Zr. Through its 6 F, Zr shares corners with 6 Gd.", "Another structure of this formula, one built by analogy in space group P2_1/c, lies 5 meV per atom below the crystal. That structure has a formation energy of −4.190 eV per atom and 15.6 Å³ per atom, and is listed with 36 atoms in its primitive cell. On its own mesh of k-points, that structure's gap is 6.6 eV in r²SCAN (a full calculation may find another magnetic order, and a gap that differs by about 1 eV).", "The magnetic order is undecided, since the lowest states are too close to rank with confidence.", "The gap depends on the order: in r²SCAN and on the same k-points, another state, with a net moment of 7.0 μB per formula unit, has a gap that is 0.10 eV narrower.", "The band gap is direct, at the zone-boundary point k = (0.5, 0, −0.5). Here k is in the reciprocal axes of the conventional cell."]}, "run_times": {"relaxation_and_ground_state": ["The learned potential PET-OMat, first guess at the structure, which DFT may not use (18 atoms): 9 s on 4 vCPUs (AMD EPYC).", "r²SCAN single point, 16 runs (spin-polarised): from 9 s (18 atoms, 24 k-points, light settings) to 78 s (36 atoms, 12 k-points, light settings) on 4 vCPUs, summing to 10 min.", "r²SCAN relaxation, 2 runs (18 atoms, spin-polarised): 32 s (24 k-points, 5 steps) and 1.9 min (36 k-points, 7 steps) on 4 vCPUs (Intel Xeon).", "r²SCAN single point with band energies (18 atoms, 150 k-points, bands at 151 k-points, spin-polarised): 5 s on one H100 GPU.", "r²SCAN single point with band energies (18 atoms, 150 k-points, bands at 45 k-points, spin-polarised): 3.9 min on 4 vCPUs (Intel Xeon Platinum 8259CL).", "Together these used 66 vCPU-minutes and 5 s of an H100."]}}